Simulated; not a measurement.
{"formula": "EuSe2", "space_group": "I4/mcm", "property": "relaxed structure and ground state", "method": {"name": "PBE0", "program": "our DFT code", "in_general": "The crystal is relaxed with density functional theory in our DFT code, a plane-wave PAW code, using PBE0, a hybrid functional with a quarter of exact exchange, with spin. DFT starts from a learned potential's guess (PET-MAD or PET-OMat) where that lies near the starting structure, and from the starting structure too where the guess goes far. A few collinear magnetic orders are tried wherever a moment survives, and the relaxation keeps the starting symmetry unless such an order lowers it. All this is at 0 K, for perfectly ordered crystals, without zero-point energy, spin–orbit coupling, a Hubbard U or long-range dispersion forces. Here r²SCAN relaxes each crystal first and searches its magnetic orders. PBE0 then relaxes it again on a coarser k-mesh, and its energy is corrected to the usual mesh by the change that r²SCAN shows between the two. In HSE06, where we tested it, that leaves an error of about 2 meV per atom in an insulator, and up to 20 in a metal. Where both functionals give a crystal no moments and a gap of over 0.15 eV, and r²SCAN shows that the coarser mesh displaces its structure, that is corrected in the same way.", "caveats": ["With divalent europium a hybrid's gap can depend on the code. In HSE06, on the same structures of 18 such crystals, VASP's gap was 6 to about 75% narrower than that of our DFT code, with a median of 13%. The difference was mostly about 0.2 eV, so it matters most in narrow gaps. Our DFT code is probably nearer to HSE06's own result, since its all-electron and PAW gaps agreed within 3% in three such crystals, though no independent code has confirmed that."]}, "notes": ["Eu's 4f electrons are in the valence. Functionals often place such levels poorly, and we haven't tested PBE0 on them."], "structure": {"cell": {"a": 6.406, "c": 7.894}, "sites": [["Eu", "4a", 0, 0, 0.25], ["Se", "8h", 0.1319, 0.6319, 0]], "relaxed_in": "PBE0", "starting_structure": "a calculated one from the Alexandria database", "before_relaxation": {"space_group": "I4/mcm", "cell": {"a": 6.371, "c": 7.768}, "sites": [["Eu", "4a", 0, 0, 0.25], ["Se", "8h", 0.1379, 0.6379, 0]]}}, "values": {"volume_Å3_per_atom": 27.0, "density_g_per_cm3": 6.35, "formation_energy_eV_per_atom": -1.503, "band_gap_eV": 1.81, "least_direct_gap_eV": 2.4, "magnetic_order": "antiferromagnetic", "net_spin_moment_μB_per_formula_unit": 0.0, "largest_atomic_spin_moment_μB": 6.93}, "notes_on_the_results": {"notes": ["Relaxed EuSe₂: space group I4/mcm, 6 atoms in the primitive cell, 27.00 Å³ per atom, 6.35 g/cm³", "Neighbours: Eu has 8 Se at 3.19 Å [distorted EuSe₈ square antiprism]. Se has 1 Se at 2.39 Å and 4 Eu at 3.19 Å. The shortest Eu–Eu distance is 3.95 Å.", "Formation energy: −1.503 eV per atom, from distorted bcc Eu (space group Cmme, antiferromagnetic in the lowest state that our search found in PBE0) and trigonal Se (space group P3_121).", "Magnetism: undecided, since PBE0 can't rank its best parallel and opposed orders. The results here are for the one that is antiferromagnetic, with no net moment. Spins are parallel out to 3.95 Å, and opposed in all of the Eu–Eu pairs at 4.53 Å and in all at 6.01 Å. The spins form alternating (100) layers, 3.2 Å apart. The pairs that Se bridges at over 140° are Eu–Se–Eu at 6.01 Å (141°), all opposed. The moments within atomic spheres, whose radii are about 0.4 of each atom's shortest bond and so grow with it, are Eu ±6.93 μB. r²SCAN's lowest order has no gap, so the orders were also searched in r²SCAN with a U, and its best with opposed spins was then relaxed in PBE0, as were parallel spins. In PBE0 it lies 0.7 meV per Eu below them, which is too little to rank them. The order that can't be ranked against this one has a net moment. In r²SCAN itself, the best order with opposed spins lies 1.1 meV per Eu above parallel spins.", "r²SCAN had relaxed the crystal to 26.12 Å³ per atom.", "Band gap (PBE0): 1.81 eV, indirect. The least direct gap is 2.40 eV. That is in the zone of the magnetic cell, which is twice as large as the crystal's primitive cell and folds its bands. On this structure r²SCAN's gap is 0.14 eV, and its least direct gap is 0.28 eV."]}, "run_times": {"this_calculation": ["The learned potential PET-OMat, first guess at the structure, which DFT may not use (6 atoms): 10 s on 4 vCPUs (AMD EPYC).", "Our DFT code, r²SCAN single point, 13 runs (spin-polarised): from 7 s (6 atoms, 192 k-points, light settings) to 22 s (12 atoms, 96 k-points, light settings) on 4 vCPUs (AMD EPYC), summing to 2.9 min.", "Our DFT code, r²SCAN single point, 5 runs (12 atoms, spin-polarised): from 10 s (256 k-points) to 27 s (288 k-points) on 16 vCPUs (AMD EPYC), summing to 89 s.", "Our DFT code, r²SCAN relaxation (6 atoms, 7×7×7 k-mesh, spin-polarised, 6 steps): 9 s on 16 vCPUs (AMD EPYC).", "Our DFT code, r²SCAN+U single point, 11 runs (spin-polarised): from 7 s (12 atoms, 36 k-points, light settings) to 16 s (12 atoms, 128 k-points) on 4 vCPUs (AMD EPYC), summing to 1.9 min.", "Our DFT code, r²SCAN+U single point (12 atoms, 64 k-points, spin-polarised, light settings): 17 s on 16 vCPUs (AMD EPYC).", "Our DFT code, PBE0 single point, 2 runs (spin-polarised): 43 s (6 atoms, 128 k-points) and 43 s (12 atoms, 32 k-points) on 16 vCPUs.", "Our DFT code, PBE0 single point, 2 runs (12 atoms, 64 k-points, spin-polarised): 44 to 48 s each on 32 vCPUs (AMD EPYC).", "Our DFT code, PBEsol+U single point, 6 runs (spin-polarised): from 4 s (6 atoms, 16 k-points) to 6 s (12 atoms, 8 k-points) on 4 vCPUs (AMD EPYC), summing to 31 s.", "Our DFT code, PBEsol+U search for the lowest filling of the orbitals, 3 runs (spin-polarised, light settings): from 6 s (6 atoms, 16 k-points) to 15 s (12 atoms, 8 k-points) on 4 vCPUs (AMD EPYC), summing to 33 s.", "Our DFT code, PBE0 single point (6 atoms, 128 k-points, spin-polarised): 2.0 min on 16 vCPUs (Intel Xeon).", "Our DFT code, PBE0 single point, 2 runs (12 atoms, 64 k-points, spin-polarised): 2.0 to 3.1 min each on 32 vCPUs (AMD EPYC).", "Our DFT code, PBE0 relaxation, 2 runs (12 atoms, 64 k-points, spin-polarised, 6 steps): 2.3 to 2.8 min each on 32 vCPUs (AMD EPYC).", "Our DFT code, PBE0 relaxation (6 atoms, 128 k-points, spin-polarised, 6 steps): 2.7 min on 16 vCPUs (AMD EPYC).", "Our DFT code, r²SCAN single point with band energies, 3 runs (12 atoms, 256 k-points, spin-polarised): from 10 s (bands at 21 k-points) to 26 s (bands at 62 k-points) on 16 vCPUs, summing to 47 s.", "Our DFT code, PBE0 single point with band energies (12 atoms, 32 k-points, bands at 1 k-point, spin-polarised): 69 s on 16 vCPUs (AMD EPYC).", "Together these used 9.3 vCPU-hours."]}}